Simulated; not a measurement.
{"formula": "Sr2MgPd3As4", "space_group": "P-4m2", "property": "band gap", "method": {"name": "HSE06, without phonons or spin–orbit coupling", "program": "dft", "known_error": "In our tests HSE06 closed several narrow gaps, of up to 0.3 eV, and an optical one of 0.75 eV. A zero can also be false where the real crystal has a lower symmetry."}, "values": {"band_gap_eV": 0.0}, "structure": {"cell": {"a": 4.411, "c": 10.594}, "sites": [["Sr", "2g", 0, 0.5, 0.2616], ["Mg", "1a", 0, 0, 0], ["Pd", "1b", 0.5, 0.5, 0], ["Pd", "2g", 0, 0.5, 0.6165], ["As", "1c", 0.5, 0.5, 0.5], ["As", "1d", 0, 0, 0.5], ["As", "2g", 0, 0.5, 0.8572]], "relaxed_in": "r²SCAN", "starting_structure": "a calculated one from the Alexandria database"}, "ground_state": {"method": "r²SCAN", "program": "dft", "energy_above_hull_meV_per_atom": 42, "band_gap_eV": 0.0, "magnetic_order": "none"}, "run_times": {"this_property": ["HSE06 single point with band energies (10 atoms, 72 k-points, bands at 5 k-points): 34 s on 16 vCPUs (AMD EPYC)."]}}